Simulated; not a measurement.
{"formula": "LaGaO3", "space_group": "Pnma", "property": "relaxed structure and ground state", "method": {"name": "r²SCANh", "program": "dft", "in_general": "The crystal is relaxed with density functional theory in a plane-wave PAW code, using r²SCANh, a hybrid of r²SCAN with a tenth of exact exchange, with spin. DFT starts from a learned potential's guess (PET-MAD or PET-OMat) where that lies near the starting structure, and from the starting structure too where the guess goes far. A few collinear magnetic orders are tried wherever a moment survives, and the relaxation keeps the starting symmetry unless such an order lowers it. All this is at 0 K, for perfectly ordered crystals, without zero-point energy, spin–orbit coupling, a Hubbard U or long-range dispersion forces. Here r²SCAN relaxes each crystal first and searches its magnetic orders. r²SCANh then relaxes it again on a coarser k-mesh, and its energy is corrected to the usual mesh by the change that r²SCAN shows between the two. That leaves an error of about 2 meV per atom in an insulator, and up to 20 in a metal. Where both functionals give a crystal no moments and a gap of over 0.15 eV, and r²SCAN shows that the coarser mesh displaces its structure, that is corrected in the same way."}, "values": {"volume_Å3_per_atom": 11.73, "density_g_per_cm3": 7.27, "formation_energy_eV_per_atom": -2.998, "band_gap_eV": 5.38, "least_direct_gap_eV": 5.48, "magnetic_order": "none"}, "structure": {"cell": {"a": 5.486, "b": 7.761, "c": 5.508}, "sites": [["La", "4c", 0.0198, 0.25, 0.4948], ["Ga", "4a", 0, 0, 0], ["O", "4c", -0.0083, 0.25, 0.9315], ["O", "8d", 0.2268, 0.5366, 0.7274]], "relaxed_in": "r²SCANh", "starting_structure": "a measured one from the Crystallography Open Database", "before_relaxation": {"space_group": "Pnma", "cell": {"a": 5.49, "b": 7.771, "c": 5.523}, "sites": [["La", "4c", 0.0175, 0.25, 0.4964], ["Ga", "4a", 0, 0, 0], ["O", "4c", 0.005, 0.25, 0.9335], ["O", "8d", 0.219, 0.5371, 0.72]]}}, "measured": ["Measured at an unlisted temperature: a = 5.490 Å, b = 7.771 Å and c = 5.523 Å (Vasylechko et al., Materials Research Bulletin 35, 333, 2000; COD 1526869). The relaxed volume is 0.5% smaller. In the measured cell, the relaxed fractional coordinates put every atom within 0.08 Å of its measured place."], "notes_on_the_results": {"notes": ["Relaxed LaGaO₃: space group Pnma, 20 atoms in the primitive cell, 11.73 Å³ per atom, 7.27 g/cm³", "Neighbours: La has 9 O at 2.41 to 2.93 Å [3 more O at 3.11 to 3.14 Å]. Ga has 6 O (4 at 1.97 and 2 at 1.98 Å) [GaO₆ octahedron]. O1 has 2 Ga at 1.98 Å (158° apart) and 3 La (1 at 2.41, 1 at 2.62 and 1 at 2.93 Å). O2 has 2 Ga at 1.97 Å (160° apart) and 3 La (1 at 2.46, 1 at 2.62 and 1 at 2.81 Å). The shortest La–Ga distance is 3.27 Å, La–La 3.85 Å and Ga–Ga 3.88 Å.", "Formation energy: −2.998 eV per atom, from double hcp La (space group P6_3/mmc), α-Ga (space group Cmce) and O₂ molecules.", "Magnetism: no moments.", "r²SCAN had relaxed the crystal to 11.82 Å³ per atom.", "Band gap (r²SCANh): 5.38 eV, indirect, from the zone-boundary point k = (0.5, 0, 0.5) to Γ. The least direct gap is 5.48 eV, at Γ. On this structure r²SCAN's gap is 4.48 eV, and its least direct gap is 4.59 eV. Here k is in the reciprocal axes of the conventional cell."]}, "run_times": {"this_calculation": ["r²SCAN single point, 4 runs (20 atoms): from 4 s (18 k-points) to 24 s (36 k-points, spin-polarised) on 4 vCPUs (AMD EPYC), summing to 57 s.", "r²SCAN relaxation (20 atoms, 36 k-points, 7 steps): 47 s on 4 vCPUs (AMD EPYC).", "r²SCANh relaxation (20 atoms, 18 k-points, 6 steps): 95 s on 16 vCPUs (AMD EPYC).", "r²SCAN single point with band energies (20 atoms, 36 k-points, bands at 71 k-points): 9 s on 16 vCPUs (AMD EPYC).", "r²SCAN single point with band energies (20 atoms, 36 k-points, bands at 19 k-points): 9 s on 4 vCPUs (AMD EPYC).", "r²SCANh single point with band energies (20 atoms, 24 k-points, bands at 4 k-points): 78 s on 16 vCPUs (Intel Xeon).", "Together these used 56 vCPU-minutes."]}}